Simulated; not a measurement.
{"title": "Electromigration: the electrons' wind on dissolved In as it jumps into a vacancy of Ag", "method": "Plane-wave PAW DFT, at 570 eV with a Fermi–Dirac smearing of 0.1 eV and no spin–orbit coupling, in a cell of 64 sites at the cold lattice. r²SCAN relaxed this named jump's ends, from shaken starts, and its path, by a nudged elastic band of five images, and searched its start and top for lower electronic states. Other routes through the crystal weren't searched here. On a spline through that band, and with no further relaxation, 9 images (half of them by symmetry) gave self-consistent Hamiltonians on 5×5×5 k-points, which the program projected on s, p and d orbitals on 2×2×2. The highest energy is that of a parabola through the top three. The wind is from our own script, and not from that program. It sets each Hamiltonian into the infinite crystal, solves for the scattered waves at the Fermi level (broadened by 0.06 eV) to all orders, fills them as a current would with one relaxation time for all, and sums their work on the atom and its yielding neighbours. Between images it interpolates the Hamiltonians by a cubic, and takes more points of that wherever the force peaks. PBEsol, RPBE and LAK take the same path, scaled to each one's own volume of the crystal, and start from the same spin state. This is a jump in the bulk, whereas atoms in a thin line mostly move along its boundaries and faces. LAK's energies aren't given.", "our tests": "From cells of 64 sites to ones of 108 or 125, r²SCAN's K changed by 1 to 11% for the own atoms of Al, Cu and Mo, by 9 µΩ·cm (over half of a value near zero) for Rh's, and by 40% for Ni in NiAl. From about 100 sites to twice as many, it changed by 7% for that jump and by 4% for one of Al in CuAl2. Twice as many images changed it by 2% or less for Mn in Cu and Nb in Al3Nb, by 3 and 12 µΩ·cm (17% and nearly all, of values near zero) for Ir in IrAl and Rh in RhSi, and by 6 to 48% for Co in Cu, Rh, Ir, W and Co2Si, whose electronic state seems to switch on the way. A band of 11 images changed it by at most 5% in five crooked jumps, and twice the broadening raised Mo's by 11%. On unrelaxed jumps in PBEsol, a rough second route through the program's own linear response gave the force at the top within about 15% in Cu and Al and 35% in Mo. The single relaxation time is untested, and matters most where electrons and holes nearly cancel.", "lab check": "This method missed its lab check. Against 14 firmly measured effective charges times resistivities, nearly all in noble or simple metals, the main method had the wrong sign in 1 (sodium, whose cold cell distorted), and erred by a factor of 1.7 on average, with a wrong sign counted as tenfold. Against 14 less certain ones it had the wrong sign in 4, and the factor was 3.3. In transition metals its sign was wrong in 3 of 4. Most measurements include the direct force, and laboratories differ severalfold. We found none for Ru, Mo, Rh, Ir, W or a compound.", "host": {"formula": "Ag", "structure": "fcc", "space group": "Fm-3m (225)", "a, b and c in r²SCAN, Å": [4.105, 4.105, 4.105]}, "jump": {"sites": "from the Ag site to another", "length, Å": 2.9, "in units of a, b and c": [0.0, 0.5, 0.5]}, "result": {"about": "K is the current's work over the whole jump, divided by the jump's length, the charge e and the current density. It's negative where the atom is pushed along the electrons' flow, towards the anode, and K over the metal's resistivity is the wind's part of this jump's effective charge Z*. The field's direct force isn't in it. An element's measured Z* combines all the jumps that carry it through the crystal, and a solute's also has the flow of vacancies around it.", "the wind's coefficient K, in µΩ·cm, for a current along the jump": {"r²SCAN": -257, "PBEsol": -218, "RPBE": -279, "LAK": -328}, "K with the Fermi level 0.05 eV lower and higher, in r²SCAN": [-258, -255], "direction": "As calculated, with the current along the jump, the wind pushes it along the electrons' flow in each method, and their range is 41% of their mean.", "the size of its mean force at 10 MA/cm², in r²SCAN, eV/µm": 0.26, "the highest energy over the start, with no current, eV": {"r²SCAN": 0.42, "PBEsol": 0.48, "RPBE": 0.35}, "rates": {"about": "The common logarithm of (kT/h) exp(−E/kT), per second, for this jump once the vacancy is there, with the highest energy as E. The prefactor is assumed, so it may be a power of ten or two off. In our tests, larger cells changed such barriers by up to 7%, or by up to about 2.5 powers of ten at 105 °C.", "105 °C": {"r²SCAN": 7.3, "PBEsol": 6.5, "RPBE": 8.2}, "400 °C": {"r²SCAN": 10.0, "PBEsol": 9.6, "RPBE": 10.5}}}, "along the path, in r²SCAN": {"the atom's progress along the jump at each image, Å": [0.11, 0.4, 0.73, 1.09, 1.45, 1.81, 2.18, 2.51, 2.79], "energy at each image, eV": [0.0, 0.06, 0.22, 0.36, 0.42, 0.36, 0.22, 0.06, 0.0], "K in each stretch between images, µΩ·cm": [-230, -263, -295, -314, -314, -295, -263, -230], "its nearest atoms in r²SCAN, Å": {"at the start": ["4 Ag at 2.87", "1 Ag at 2.91", "1 Ag at 2.92", "2 Ag at 2.97", "2 Ag at 2.98", "1 Ag at 3.01"], "at the top": ["4 Ag at 2.70", "2 Ag at 3.15", "2 Ag at 3.16"]}, "the whole defect's resistivity, µΩ·cm per at.%": {"by our script, with Ziman's formula, along the jump": {"at the start": 3.97, "at the middle image": 5.37}, "at the start, as a mean over directions": {"by that formula": 3.17, "by the program's own solver, in r²SCAN": 3.05}}}, "series": ["The electrons' wind on dissolved In in conductors for wiring", "The electrons' wind on atoms that jump 2.90 Å into a vacancy of Ag"], "structures, in r²SCAN": {"crystal": {"primitive vectors, Å": [[0.0, 2.0523, 2.0523], [2.0523, 0.0, 2.0523], [2.0523, 2.0523, 0.0]], "atoms, Å": ["Ag 0 0 0"], "supercell, in primitive vectors": [[4, 0, 0], [0, 4, 0], [0, 0, 4]]}, "the jump's two sites, Å": [[0.0, 0.0, 0.0], [0.0, 2.0523, 2.0523]], "the atom and its nearest at the start, from its first site": ["In 0.004 0.08 0.081", "Ag -2.058 0.022 2.072", "Ag 2.065 2.071 0.022", "Ag 2.064 0.02 2.073", "Ag -2.057 2.074 0.019", "Ag 0 -2.05 2.071", "Ag 0.004 2.07 -2.049", "Ag 2.062 0.003 -2.061", "Ag 2.062 -2.062 0.003", "Ag -2.064 -2.06 0.004", "Ag -2.063 0.002 -2.062", "Ag -0.003 -2.05 -2.051", "Ag 0.003 0.027 4.082", "Ag 0.003 4.082 0.027", "Ag 4.118 0.001 0.002", "Ag -4.116 0.003 0.001", "Ag -0.004 -4.107 0.004", "Ag -0.002 0.005 -4.107"], "the atom and its nearest at the top, from its first site": ["In 0 1.026 1.026", "Ag 2.24 2.089 -0.04", "Ag -2.24 -0.037 2.092", "Ag 2.239 -0.042 2.094", "Ag -2.239 2.095 -0.042", "Ag 0 2.015 -1.969", "Ag -0.001 0.037 4.022", "Ag -0.002 -1.972 2.019", "Ag 0.002 4.024 0.033", "Ag -2.036 4.064 2.044", "Ag 2.036 -2.012 0.008", "Ag -2.039 -2.012 0.008", "Ag -2.039 0.008 -2.012", "Ag 2.039 4.064 2.044", "Ag 2.039 2.044 4.064", "Ag -2.038 2.044 4.064", "Ag 2.038 0.008 -2.012", "Ag 0.001 4.059 4.059", "Ag -0.001 -2.006 -2.007"]}, "run_times": ["r²SCAN relaxation of the perfect crystal (1 atoms): 7 s on 8 vCPUs (AMD EPYC).", "r²SCAN relaxations and nudged elastic band in the DFT code (63 atoms): 1,702 s on 16 vCPUs (AMD EPYC).", "r²SCAN single points along a jump, with their models in local orbitals, in the DFT code (63 atoms): 1,215 s on 16 vCPUs (AMD EPYC).", "PBEsol stresses of the perfect crystal, for its volume, in the DFT code (1 atoms): 8 s on 8 vCPUs (AMD EPYC).", "PBEsol single points along a jump, with their models in local orbitals, in the DFT code (63 atoms): 1,162 s on 16 vCPUs (AMD EPYC).", "RPBE stresses of the perfect crystal, for its volume, in the DFT code (1 atoms): 8 s on 8 vCPUs (AMD EPYC).", "RPBE single points along a jump, with their models in local orbitals, in the DFT code (63 atoms): 617 s on 16 vCPUs (AMD EPYC).", "LAK stresses of the perfect crystal, for its volume, in the DFT code (1 atoms): 7 s on 8 vCPUs (AMD EPYC).", "LAK single points along a jump, with their models in local orbitals, in the DFT code (63 atoms): 1,323 s on 16 vCPUs (Intel Xeon).", "r²SCAN residual resistivity in the DFT code (63 atoms): 136 s on 16 vCPUs (AMD EPYC)."]}